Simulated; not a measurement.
{"material": "amorphous Al₇₂Si₂₂Ba₆ oxide", "nominal_atomic_percent": {"Al": 27.91, "Ba": 2.33, "O": 61.24, "Si": 8.53}, "how_its_cells_were_made": "The learned potential PET-MAD-S 1.6 cooled 6 melts of about 100 atoms (starting temperature 3800 to 4300 K) at 84 to 95 K/ps, with its pressure corrected to DFT's, to 45% of their starting temperature, and then to 300 K in a few ps. VASP, in r²SCAN+rVV10 without spin, then relaxed each glass's atoms and volume at 0 K. Springs kept the hot anions from pairing. So fast a quench leaves more disorder than a real glass has, and the composition may really crystallise or unmix.", "cell": "Number 5 of 6. One cell's values scatter about the glass's.", "atoms_in_the_cell": {"Al": 28, "Ba": 2, "O": 62, "Si": 9}, "structure": {"method": "A learned potential's quench, last relaxed in r²SCAN+rVV10 by our DFT code.", "cubic_cell_side_angstrom": 10.526, "positions_angstrom": {"Al": [[0.02, 8.59, 9.39], [1.01, 4.15, 8.78], [8.72, 6.93, 8.07], [4.22, 4.27, 3.5], [10.14, 1.21, 9.65], [1.71, 4.79, 5.53], [10.29, 0.05, 6.85], [6.24, 6.05, 8.92], [0.6, 6.92, 3.44], [8.76, 3.86, 8.6], [6.28, 4.56, 1.03], [0.86, 3.98, 3.18], [10.34, 5.9, 0.65], [4.83, 0.23, 8.98], [6.83, 10.18, 0.3], [5.83, 2.86, 8.92], [8.2, 6.43, 3.22], [6.29, 2.11, 3.89], [4.2, 8.45, 0.77], [3.6, 4.7, 8.0], [10.3, 7.52, 5.96], [4.84, 6.07, 6.02], [7.45, 1.25, 7.07], [4.87, 1.83, 1.44], [10.3, 2.89, 6.39], [5.05, 2.41, 6.23], [3.61, 8.42, 7.27], [2.88, 1.9, 9.87]], "Ba": [[8.34, 9.84, 4.06], [3.53, 9.74, 4.05]], "O": [[10.37, 7.63, 7.81], [4.88, 3.53, 7.59], [1.04, 6.47, 5.12], [7.81, 3.69, 0.99], [2.8, 9.47, 0.99], [6.51, 7.04, 10.41], [2.21, 5.61, 8.79], [3.1, 0.67, 8.54], [5.7, 1.26, 7.8], [0.89, 4.21, 7.04], [3.59, 1.49, 5.96], [6.63, 1.74, 5.56], [8.93, 7.79, 9.72], [1.22, 1.37, 10.41], [5.18, 1.03, 3.0], [0.39, 3.57, 4.8], [5.79, 4.46, 9.86], [6.92, 7.56, 3.88], [7.85, 1.96, 3.01], [7.56, 2.56, 8.56], [4.71, 1.87, 10.05], [10.23, 10.27, 8.61], [8.86, 6.49, 6.3], [10.27, 9.27, 5.72], [9.12, 1.35, 0.55], [6.51, 5.87, 2.19], [2.49, 4.37, 3.73], [0.16, 9.39, 0.47], [7.95, 5.43, 8.69], [6.48, 5.36, 6.1], [7.22, 10.04, 9.15], [1.16, 0.27, 2.42], [6.64, 1.32, 0.87], [3.04, 1.89, 1.29], [5.09, 3.26, 4.59], [8.78, 3.96, 6.67], [2.59, 3.34, 9.0], [10.22, 4.77, 9.84], [0.6, 2.81, 1.98], [4.28, 7.73, 5.84], [8.81, 6.59, 1.39], [7.41, 9.96, 6.65], [8.31, 4.98, 4.19], [4.81, 8.06, 2.37], [9.18, 1.36, 6.44], [3.63, 6.93, 0.13], [1.42, 8.25, 2.75], [4.72, 5.91, 4.01], [2.5, 8.21, 8.65], [0.93, 7.1, 10.41], [9.53, 7.45, 3.86], [5.05, 9.27, 7.97], [5.1, 9.82, 0.04], [10.2, 2.68, 8.6], [0.45, 5.52, 2.32], [4.73, 6.15, 7.98], [2.62, 9.69, 6.5], [7.05, 7.6, 7.88], [3.32, 5.02, 6.23], [5.04, 3.61, 1.96], [1.09, 1.28, 6.72], [7.65, 8.99, 1.26]], "Si": [[2.6, 0.71, 6.94], [8.03, 5.14, 5.77], [1.44, 1.58, 1.51], [1.32, 9.35, 1.57], [6.71, 9.16, 7.86], [7.9, 7.61, 0.44], [8.0, 2.15, 1.39], [2.39, 6.95, 9.65], [5.65, 6.91, 3.12]]}}, "density": {"method": "The volume that VASP's r²SCAN+rVV10 gave after the learned potential's quench.", "known_error": "It was 4% from the measured density (root mean square) in 45 oxide glasses and dense films.", "g_per_cm3": 3.24}, "thermal_conductivity": {"method": "Calculated by the harmonic theory of Allen and Feldman, in r²SCAN+rVV10 without spin, by our plane-wave PAW DFT code. That relaxed the cell's atoms again at its volume, to 0.003 eV/Å, and found its force constants by perturbation theory, at 500 eV and Γ. They were interpolated to 4×4×4 wavevectors, with the long-ranged forces of the Born charges. A mode's diffusivity sums its couplings to the others by the heat flux, and we gave that sum's delta function a Gaussian's standard deviation of 1.5 meV, which is four spacings of the lower half of the modes. The modes have Bose–Einstein statistics, and the structure is frozen at every temperature. Anharmonicity, the long free paths of sound waves, any electrons' heat and a film's interfaces are left out.", "known_error": "It usually reads low, and it failed its check on films. For about 55 bulk oxide glasses at room temperature, it gave a median 0.8 of the measured value, and 0.65 to 1.1 for eight in ten. About a quarter of those were measured as diffusivities, which we multiplied by our own heat capacities. For 19 oxide and nitride films the median was 0.8 too, but that range was 0.5 to 1.6, and it predicted the changes between one laboratory's films no better than assuming none. In–Zn and In–Ga–Zn oxides read 0.45 to 0.75, and no oxide of Hf or Zr could be checked. Other temperatures are nearly unchecked, and the cold values can be much lower still, as Si₃N₄'s was at 100 K.", "at_300_k_w_per_m_k": 1.19, "along_x_y_and_z_at_300_k_w_per_m_k": [1.25, 1.13, 1.18], "by_temperature_w_per_m_k": {"100 K": 0.471, "150 K": 0.735, "200 K": 0.934, "250 K": 1.08, "300 K": 1.19, "400 K": 1.33, "500 K": 1.41, "600 K": 1.46}}, "dielectric_response": {"method": "Perturbation theory in r²SCAN+rVV10 by our DFT code, on a shifted 2×2×2 mesh, with the ions' part from the harmonic modes at Γ. One soft mode can dominate that part in a cell.", "known_error": "These weren't themselves checked against measurements. In 356 oxide cells both constants were a median 2% above those of a method in VASP, whose static constant erred by about 25% against measured oxides. That one was 1.6 to 1.8 times too high for five of nine films with much La or Zr, and only 0.4 to 0.6 of the four highest measured constants, those of Nb₂O₅, SrTa₂O₆, LaLuO₃ and a bismuth borate.", "electronic_dielectric_constant": 2.73, "static_dielectric_constant": 7.69, "mean_born_charges_e": {"Al": 2.79, "Ba": 2.66, "O": -1.8, "Si": 3.1}}, "run_times": ["r²SCAN+rVV10 relaxation, perturbation theory with a field and Allen–Feldman sums in our DFT code (101 atoms): 338 s on 16 vCPUs (AMD EPYC)."]}